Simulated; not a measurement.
{"formula": "NdAlH6", "space_group": "R-3m", "property": "band gap", "method": {"name": "HSE06, without phonons or spin–orbit coupling", "program": "our DFT code", "known_error": "In our tests on six semiconductors with 4f electrons in the core, HSE06's gap was narrower than the measured one, mostly an edge of absorption, by 0.35 eV on average and by up to 0.6."}, "notes": ["HSE06's band edges were sought on its k-mesh, at points where the ground state's bands lie at or near their edges, and where its own levels pointed to a narrower gap. So a place that symmetry doesn't fix is usually taken from those bands, and is only rough.", "Real 4f levels can lie within the gap, and absorb light below it.", "Coordinates of k are in the reciprocal axes of the conventional cell.", "The remaining notes are on the crystal's structure and ground state.", "Nd is calculated as trivalent, with its 4f electrons held in the core, so their moment and levels are left out. Its PAW file is pslibrary's, regenerated with an added f projector that was set by agreement with VASP."], "structure": {"cell": {"a": 6.426, "c": 6.185}, "sites": [["Nd", "3a", 0, 0, 0], ["Al", "3b", 0, 0, 0.5], ["H", "18h", 0.1192, 0.8808, 0.6762]], "relaxed_in": "r²SCAN", "starting_structure": "a calculated one from the Materials Project"}, "values": {"band_gap_eV": 3.0, "gap_type": "indirect", "valence_top_at": "zone-boundary point k = (0.5, 0, 0.5)", "conduction_bottom_at": "Γ", "least_direct_gap_eV": 3.78, "least_direct_gap_at": "near k = (0.37, 0.37, 0)"}, "ground_state": {"method": "r²SCAN", "program": "our DFT code", "energy_above_hull_meV_per_atom": 0, "band_gap_eV": 2.52, "magnetic_order_without_4f_moments": "none"}, "run_times": {"this_property": ["Our DFT code, HSE06 single point with band energies (8 atoms, 128 k-points, bands at 3 k-points): 16 s on 16 vCPUs (AMD EPYC)."]}}